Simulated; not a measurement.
{"series": "Substitutional N at the Frank partial of interstitial type in diamond-cubic elements", "what_changes": "the host", "about": "These values are gathered from the members' own records, and the series may have further members that aren't given here. A pair of members is compared in the methods that have both. The methods disagree on it if two put it in opposite orders, each by more than any stated margin, and it's otherwise too close to tell if one is within that margin. Signs are counted likewise. A percentage is null where the mean size is within the margin. Agreement between methods doesn't show that they're right.", "quantities": [{"quantity": "the binding energy at the best place found, with the Fermi level at mid-gap unless a note says otherwise, in eV (positive for attraction)", "methods_and_checks": ["Plane-wave PAW DFT, on periodic arrays of dislocations 1 to 4 nm apart. r²SCAN relaxed the structures, and the other methods are single points. This kind of calculation missed its small check against measurements. In Si, r²SCAN binds neutral O 44% and neutral B 90% more strongly than measured, and neutral Au 53% more weakly, though measurements average over sites. A weaker check of sites, mostly against images of nitride alloys, passed with 9 of 10: in eight cases in GaN, AlN and diamond (four from one experiment) r²SCAN puts the solute on the observed side of the core, as its size alone would, and in GaN it picks the dislocation that gathers more Al, but not the one that gathers more Mg. Binding energies in other hosts, and the charge levels, are unchecked."], "members": [{"member": "diamond", "note": "Its charge is 0 at the core and +1 in the perfect crystal.", "r²SCAN": 2.07, "HSE06": 1.94, "dielectric-dependent r²SCAN hybrid": 2.15}, {"member": "Si", "r²SCAN": 2.43, "HSE06": 2.47, "dielectric-dependent r²SCAN hybrid": 2.49}], "agreement": {"margin": 0.03, "all methods": {"on_each_member's_sign": {"agree": 2, "disagree": 0}, "on_each_pair's_order": {"agree": 1, "disagree": 0}}, "HSE06 against r²SCAN": {"on_each_member's_sign": {"agree": 2, "disagree": 0}, "on_each_pair's_order": {"agree": 1, "disagree": 0}, "mean_difference": -0.045, "mean_absolute_difference_as_percent_of_the_mean_size": 3.8, "mean_absolute_difference_in_changes_between_members_as_percent_of_their_mean_size": 47.2}, "dielectric-dependent r²SCAN hybrid against r²SCAN": {"on_each_member's_sign": {"agree": 2, "disagree": 0}, "on_each_pair's_order": {"agree": 1, "disagree": 0}, "mean_difference": 0.07, "mean_absolute_difference_as_percent_of_the_mean_size": 3.1, "mean_absolute_difference_in_changes_between_members_as_percent_of_their_mean_size": 5.6}}}]}